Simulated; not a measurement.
{"formula": "Tl2BeCl4", "space_group": "P2_1/m", "property": "Bader charges", "method": {"name": "r²SCAN+rVV10, with Bader's analysis of the density", "program": "our DFT code", "known_error": "In our tests on over 100 crystals, our DFT code's and VASP's mean charges of an element differed by 0.01 e in the median, and by about 0.3 e at most, in perchlorates, where our DFT code's match a calculation with all the electrons."}, "notes": ["A Bader charge is not an oxidation state: in a salt it's usually smaller, and in an alloy it also counts how the atoms share the space.", "Our own script averages the atoms' charges, and gives any maximum of the density on a bond between two like atoms of a non-metal or metalloid to those atoms.", "The values leave out spin–orbit coupling.", "The remaining notes are on the crystal's structure and ground state.", "Without spin–orbit coupling, the gap in r²SCAN+rVV10 of a halide of Tl or Pb is typically about 10% too narrow.", "With spin–orbit coupling a gap in r²SCAN+rVV10 is usually too narrow, so it needn't be nearer the real one than the gap without."], "structure": {"cell": {"a": 6.419, "b": 6.684, "c": 8.995, "beta": 110.03}, "sites": [["Tl", "2e", 0.1986, 0.25, 0.0279], ["Tl", "2e", 0.3299, 0.25, 0.5966], ["Be", "2e", 0.8245, 0.25, 0.2302], ["Cl", "2e", 0.5993, 0.25, 0.3417], ["Cl", "2e", 0.6694, 0.25, 0.9884], ["Cl", "4f", -0.0225, 0.5069, 0.7072]], "relaxed_in": "r²SCAN+rVV10", "starting_structure": "a calculated one from the Alexandria database"}, "values": {"mean_charges_e": {"Tl": 0.77, "Be": 1.72, "Cl": -0.82}, "mean_basin_volumes_Å3": {"Tl": 30.1, "Be": 1.8, "Cl": 29.8}}, "ground_state": {"method": "r²SCAN+rVV10", "program": "our DFT code", "energy_above_hull_meV_per_atom": 0, "magnetic_order": "none"}, "run_times": {"this_property": ["Our DFT code, r²SCAN+rVV10 single point with Bader charges (14 atoms, 96 k-points): 9 s on 16 vCPUs (Intel Xeon)."]}}